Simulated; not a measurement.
{"material": "amorphous Zr₅₇Nb₄₃ oxide", "family": "optical oxide films and glasses", "design": {"base": "Zr", "second": "Nb", "second_percent": 43, "third": null, "third_percent": 0, "fourth": null, "fourth_percent": 0}, "nominal_atomic_percent": {"Nb": 13.37, "O": 68.9, "Zr": 17.73}, "method": "One cell of this glass, which learned potentials quenched from the melt and DFT then relaxed. One cell's values scatter about the glass's. Springs kept the hot anions from pairing. So fast a quench leaves more disorder than a real glass has, and the composition may really crystallise or unmix. VASP then calculated the cells in r²SCAN+rVV10 at one k-point, without spin. A cell counts as relaxed if no force is over 0.15 eV/Å. A learned potential proposes how the ions follow a strain or a field, and directions in which it slides are pinned. That can leave one cell's modulus a fifth too high. The moduli are Voigt's averages, an upper bound. Neighbours are counted within 1.32 times the cation's usual distance to its three nearest anions, and their means are over the cations. The mean bond length averages each kind of bond's median. The formation energy is from the elements' crystals and molecules, whose runs had their own cutoff and k-meshes, with no correction. The electrons' responses are plain r²SCAN's. The spectrum is of independent electrons on a finer mesh, with the empty bands raised by HSE06's shift. Tauc's line is fitted where α is 30,000 to 200,000 per cm, and no gap is given where it ends well below the cells' lowest transitions. The index is at 633 nm, from ε∞ in a finite field, with that spectrum's dispersion.", "check_against_measurements": {"summary": "Against measurements on dense films and bulk glasses of oxides and oxynitrides, this method's mean error, and its root-mean-square error in a change, were: density 1% low and 5% (45 cases); Young's modulus 18% low and 21% (29 cases); index 1% high and 3% (34 cases); dielectric constant κ 3% low and 37% (76 cases); Tauc gap 13% low and 23% (31 cases, and 1 with no value). Over amorphous materials of all sorts, they were 1% high and 2% for 50 bond lengths, and 1% high and 13% for 53 coordination numbers. No formation energy or thermal conductivity was compared.", "properties": {"density": {"bar": "met", "least_change_taken_as_resolved": "12%"}, "Young's modulus": {"bar": "missed, with an error in a change of 21% (23% among films), against a bar of 11% and 64% for predicting no change", "least_change_taken_as_resolved": "26%"}, "refractive index": {"bar": "missed, with an error in a change of 4.1% among films, against a bar of 3.5% and 19% for predicting no change", "least_change_taken_as_resolved": "7%"}, "dielectric constant κ": {"bar": "missed, with an error in a change of 37% (45% among films), against a bar of 15% and 90% for predicting no change", "least_change_taken_as_resolved": "57%"}, "Tauc gap": {"bar": "missed, with an error in a change of 23%, against a bar of 9% and 39% for predicting no change", "least_change_taken_as_resolved": "26%"}, "mean bond length": {"bar": "missed, with an error in a change of 2.7% among films, against a bar of 2% and 22% for predicting no change", "least_change_taken_as_resolved": "4%"}, "mean coordination number": {"bar": "missed, with an error in a change of 13% (15% among films), against a bar of 10% and 69% for predicting no change", "least_change_taken_as_resolved": "17%"}}}, "known_limit": "In the comparison with measurements, five of nine films with much La or Zr had a calculated κ of 1.6 to 1.8 times the measured one, though two of LaLuO₃ had a third too little. So a rise in κ that comes from adding either may not be real.", "atoms_in_the_cell": {"Nb": 14, "O": 71, "Zr": 18}, "density_g_per_cm3": 5.256, "youngs_modulus_gpa": 119.016, "mean_coordination": 6.688, "mean_bond_length_angstrom": 2.097, "formation_energy_ev_per_atom": -3.298, "static_dielectric_constant": 21.764, "refractive_index": 2.245, "tauc_gap_ev": 4.178, "bulk_modulus_gpa": 99.948, "shear_modulus_gpa": 45.722, "electronic_dielectric_constant": 4.818, "hse06_gap_between_levels_at_gamma_ev": 4.198, "failures": [], "structure_from_the_learned_potential": {"cubic_cell_side_angstrom": 10.9, "positions_angstrom": {"Nb": [[6.175, 4.244, 7.43], [5.326, 1.259, 8.349], [0.44, 5.624, 7.651], [9.028, 4.468, 2.219], [5.686, 5.535, 2.267], [4.806, 6.363, 9.992], [0.37, 8.69, 6.515], [10.537, 7.863, 9.769], [3.642, 5.271, 4.899], [0.76, 2.178, 1.034], [8.995, 5.816, 5.322], [9.463, 0.458, 4.847], [10.702, 10.024, 1.524], [2.037, 7.476, 1.608]], "O": [[1.238, 2.235, 6.991], [10.63, 6.754, 6.07], [1.12, 2.605, 2.87], [3.344, 6.918, 5.569], [0.88, 10.417, 7.37], [5.517, 6.216, 4.156], [1.529, 0.296, 1.503], [6.411, 1.609, 9.922], [4.243, 10.832, 1.067], [1.718, 5.705, 2.013], [9.725, 9.092, 8.194], [10.277, 0.795, 0.34], [2.978, 8.737, 0.378], [4.834, 4.467, 6.075], [1.405, 1.21, 9.646], [4.103, 6.474, 1.053], [3.515, 9.769, 6.656], [8.936, 0.48, 6.853], [4.86, 3.343, 8.394], [9.629, 2.063, 8.961], [7.665, 4.636, 5.91], [8.024, 4.201, 8.385], [6.338, 7.371, 2.216], [0.69, 9.655, 10.09], [8.602, 7.395, 9.936], [0.705, 8.571, 2.346], [1.897, 4.627, 8.078], [3.032, 10.614, 4.259], [0.92, 7.544, 8.141], [8.049, 7.413, 6.027], [6.832, 9.8, 1.374], [9.354, 5.74, 1.036], [10.219, 5.779, 9.11], [5.045, 1.446, 2.983], [7.613, 9.893, 4.719], [6.168, 5.757, 8.668], [3.34, 8.061, 2.903], [5.619, 8.4, 5.934], [8.426, 10.78, 9.776], [6.15, 10.814, 7.32], [1.868, 4.71, 5.218], [3.863, 1.716, 9.961], [3.556, 4.958, 10.033], [1.603, 8.777, 5.251], [3.028, 2.388, 1.326], [5.076, 3.878, 1.093], [7.178, 4.441, 2.664], [1.314, 3.593, 10.867], [9.709, 10.564, 2.915], [3.611, 1.464, 7.387], [9.883, 2.85, 1.538], [2.7, 2.199, 4.853], [7.12, 1.446, 1.442], [8.066, 1.353, 3.961], [8.06, 3.715, 0.169], [0.849, 7.137, 0.0], [3.925, 4.718, 3.053], [5.4, 9.413, 3.515], [10.008, 4.573, 3.912], [8.42, 6.557, 3.712], [4.335, 10.405, 9.132], [6.782, 2.368, 7.193], [6.951, 8.75, 8.427], [10.251, 4.369, 6.675], [6.422, 5.824, 0.247], [9.558, 8.956, 0.494], [3.993, 7.323, 8.619], [0.486, 0.758, 4.797], [5.583, 8.266, 10.518], [9.843, 9.424, 5.569], [9.699, 2.362, 5.408]], "Zr": [[8.066, 5.395, 10.036], [7.947, 9.471, 6.838], [2.477, 2.726, 8.615], [4.949, 8.924, 7.877], [3.012, 4.442, 1.03], [5.164, 1.914, 0.769], [0.715, 3.041, 5.005], [6.69, 0.209, 3.073], [4.886, 8.79, 1.493], [6.836, 7.871, 4.266], [2.799, 10.679, 10.481], [2.993, 1.307, 3.109], [10.457, 0.133, 8.926], [8.847, 2.693, 7.216], [7.558, 9.09, 10.454], [8.405, 1.779, 10.844], [3.797, 8.8, 4.849], [2.266, 0.491, 6.105]]}}, "structure_relaxed_by_dft": {"cubic_cell_side_angstrom": 10.882, "positions_angstrom": {"Nb": [[6.154, 4.231, 7.418], [5.317, 1.253, 8.328], [0.463, 5.627, 7.643], [9.001, 4.515, 2.243], [5.669, 5.501, 2.239], [4.766, 6.352, 9.963], [0.364, 8.687, 6.529], [10.509, 7.844, 9.766], [3.637, 5.289, 4.887], [0.756, 2.189, 1.011], [9.027, 5.763, 5.326], [9.45, 0.466, 4.827], [10.676, 10.017, 1.513], [2.016, 7.466, 1.636]], "O": [[1.225, 2.23, 6.996], [10.661, 6.755, 6.055], [1.137, 2.619, 2.861], [3.317, 6.931, 5.569], [0.9, 10.409, 7.405], [5.482, 6.251, 4.127], [1.513, 0.284, 1.504], [6.407, 1.636, 9.89], [4.233, 10.801, 1.06], [1.702, 5.694, 2.035], [9.718, 9.073, 8.177], [10.232, 0.805, 0.343], [2.952, 8.706, 0.389], [4.838, 4.487, 6.048], [1.392, 1.214, 9.686], [4.067, 6.467, 1.047], [3.578, 9.764, 6.646], [8.915, 0.498, 6.844], [4.815, 3.337, 8.358], [9.617, 2.088, 8.954], [7.691, 4.581, 5.932], [7.973, 4.149, 8.415], [6.355, 7.343, 2.18], [0.66, 9.642, 10.11], [8.583, 7.375, 9.908], [0.678, 8.566, 2.363], [1.906, 4.619, 8.063], [3.084, 10.603, 4.245], [0.921, 7.534, 8.153], [8.094, 7.378, 5.969], [6.809, 9.781, 1.361], [9.33, 5.785, 1.057], [10.196, 5.752, 9.087], [5.029, 1.453, 2.952], [7.623, 9.874, 4.687], [6.133, 5.759, 8.629], [3.327, 8.048, 2.915], [5.679, 8.374, 5.931], [8.412, 10.764, 9.761], [6.163, 10.777, 7.315], [1.875, 4.714, 5.217], [3.868, 1.705, 9.936], [3.544, 4.924, 10.016], [1.633, 8.877, 5.302], [3.003, 2.369, 1.29], [5.05, 3.867, 1.073], [7.135, 4.41, 2.667], [1.297, 3.611, 10.824], [9.669, 10.578, 2.891], [3.593, 1.418, 7.387], [9.902, 2.905, 1.53], [2.689, 2.185, 4.859], [7.116, 1.433, 1.426], [8.034, 1.374, 3.973], [8.045, 3.751, 0.243], [0.817, 7.112, 0.03], [3.919, 4.711, 3.038], [5.42, 9.383, 3.509], [10.046, 4.544, 3.919], [8.421, 6.434, 3.669], [4.355, 10.37, 9.141], [6.748, 2.35, 7.177], [6.966, 8.693, 8.408], [10.236, 4.386, 6.651], [6.375, 5.802, 0.231], [9.52, 8.932, 0.494], [3.947, 7.307, 8.594], [0.488, 0.743, 4.761], [5.555, 8.242, 10.49], [9.825, 9.429, 5.579], [9.691, 2.361, 5.388]], "Zr": [[8.044, 5.383, 10.022], [7.921, 9.462, 6.811], [2.468, 2.719, 8.601], [4.97, 8.895, 7.874], [2.985, 4.431, 1.029], [5.144, 1.903, 0.76], [0.72, 3.05, 4.978], [6.678, 0.215, 3.062], [4.875, 8.769, 1.492], [6.865, 7.826, 4.224], [2.79, 10.636, 10.465], [2.975, 1.312, 3.104], [10.436, 0.155, 8.927], [8.823, 2.687, 7.187], [7.536, 9.077, 10.436], [8.387, 1.815, 10.809], [3.841, 8.791, 4.846], [2.258, 0.452, 6.082]]}}, "run_times": ["melt and quench on the learned potential PET-MAD-S 1.6 (with VASP's single points, to correct its pressure), 5 runs (103 atoms): 8,200 to 8,566 s each on 4 vCPUs (AMD EPYC).", "r²SCAN+rVV10 relaxation in VASP, 6 runs (96 to 103 atoms): 371 to 1,684 s each on 16 vCPUs (AMD EPYC, Intel Xeon).", "r²SCAN response to a field in VASP, 4 runs (96 to 103 atoms): 1,379 to 4,146 s each on 16 vCPUs (AMD EPYC, Intel Xeon).", "r²SCAN response to a field in VASP (again, by damped steps, as the Born charges had missed their sum rule) (103 atoms): 5,649 s on 16 vCPUs (AMD EPYC).", "r²SCAN+rVV10 force constants in VASP, 4 runs (96 to 103 atoms): 750 to 791 s each on 16 vCPUs (AMD EPYC).", "r²SCAN+rVV10 elastic constants in VASP, 6 runs (96 to 103 atoms): 924 to 1,528 s each on 16 vCPUs (AMD EPYC, Intel Xeon).", "HSE06 levels in VASP, 4 runs (96 to 103 atoms): 187 to 615 s each on 16 vCPUs (AMD EPYC).", "r²SCAN optical spectrum in VASP, 4 runs (96 to 103 atoms): 682 to 1,029 s each on 16 vCPUs (AMD EPYC, Intel Xeon).", "melt and quench on the learned potential PET-MAD-S 1.6 (96 atoms): 7,180 s on 4 vCPUs (AMD EPYC)."]}